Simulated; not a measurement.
{"formula": "BiNbO4", "space_group": "P-1", "property": "quasiparticle band gap", "method": {"name": "G₀W₀ from r²SCAN, without phonons or spin–orbit coupling, but for the values that name the coupling", "program": "dft", "known_error": "In our tests on 47 oxides of early transition metals, G₀W₀ from r²SCAN was nearly always too wide: by 0.3 eV on average against ten band gaps, and by 1.2 against 37 edges of absorption. With Ti, V or Cr that is probably partly because our basis is incomplete."}, "notes": ["For the gap with spin–orbit coupling, each band edge is moved as the coupling moves it in r²SCAN.", "Excitons absorb light below this gap: by some tens of meV in a covalent semiconductor, by up to several tenths of an eV in an oxide, and by 1 to 4 eV where molecular ions or separate groups, such as NO₂⁻ or VO₄³⁻, hold them.", "The DFT code gives the quasiparticle levels, and our own scripts extrapolate them in plane waves and k-points and interpolate them onto a denser mesh of k-points.", "Coordinates of k are in the reciprocal axes of the conventional cell.", "The remaining notes are on the crystal's structure and ground state.", "A real form can lie above another if it is made at high pressure or temperature. DFT can also misrank two forms, as r²SCAN puts rutile above anatase, and hcp Co above bcc."], "caution": "Some of these results are doubtful; see the notes after them.", "values": {"band_gap_eV": 4.15, "gap_type": "indirect, but nearly direct", "valence_top_at": "zone-boundary point k = (0, 0.5, 0)", "conduction_bottom_at": "Γ", "least_direct_gap_eV": 4.17, "least_direct_gap_at": "Γ", "numerical_error_eV": 0.07, "quasiparticle_weight_at_valence_top": 0.76, "quasiparticle_weight_at_conduction_bottom": 0.78, "gap_between_the_same_states_in_r²SCAN_eV": 3.05, "gap_between_the_same_states_with_bare_exchange_eV": 12.2, "band_gap_with_spin_orbit_eV": 4.04, "gap_type_with_spin_orbit": "direct, or nearly so", "conduction_bottom_with_spin_orbit_at": "zone-boundary point k = (0, 0.5, 0)", "least_direct_gap_with_spin_orbit_eV": 4.04}, "measured": ["Measured: band gap 3.36 eV (powder, diffuse reflectance).", "Measured: optical gap 3.36 eV (at an unstated temperature, by diffuse reflectance, on a polycrystal)."], "structure": {"cell": {"a": 5.543, "b": 7.651, "c": 7.973, "alpha": 77.79, "beta": 89.74, "gamma": 92.86}, "sites": [["Bi", "2i", 0.2169, 0.1667, 0.1264], ["Bi", "2i", 0.2651, 0.1219, 0.6282], ["Nb", "2i", 0.255, 0.6747, 0.1779], ["Nb", "2i", 0.2768, 0.6554, 0.6783], ["O", "2i", 0.0386, 0.8442, 0.6472], ["O", "2i", 0.0626, 0.4534, 0.7177], ["O", "2i", 0.0586, 0.894, 0.1765], ["O", "2i", 0.2011, 0.6704, 0.9515], ["O", "2i", 0.3434, 0.6808, 0.4472], ["O", "2i", 0.4209, 0.448, 0.2286], ["O", "2i", 0.4599, 0.1701, 0.8612], ["O", "2i", 0.4943, 0.104, 0.3219]], "relaxed_in": "r²SCAN", "starting_structure": "a measured one from the Crystallography Open Database"}, "ground_state": {"method": "r²SCAN", "program": "dft", "energy_above_hull_meV_per_atom": 8, "band_gap_eV": 3.05, "band_gap_with_spin_orbit_eV": 2.94, "magnetic_order": "none"}, "notes_on_the_results": {"notes": ["Other k-points, in another valley or along a flat band, lie so near an edge in energy that whether the gap is direct is too close to tell. Taken at face value, the valence band is 0.02 eV lower at Γ than at the zone-boundary point k = (0, 0.5, 0).", "On 16 k-points, with the screening and the empty bands cut off at 100 eV, G₀W₀'s gap is an unconverged 3.92 eV. Extrapolating the mesh, from 8 and 16 points, changes that by −0.01 eV. Extrapolating the basis, by runs with harder PAW files and cutoffs of up to 260 eV on a coarser mesh, and by a remainder that is fitted to higher cutoffs in small cells, changes it by +0.24 eV. The numerical error is about ±0.07 eV, mostly from the basis.", "The remaining notes are on the crystal's structure and ground state.", "The crystal lies 8 meV per atom above another structure of this formula, a measured one (COD 1532718) in space group Pnna."]}, "run_times": {"this_property": ["G₀W₀@r²SCAN quasiparticle energies with their ground state, 3 runs (24 atoms): from 19 s (8 k-points, 853 bands, 100 eV screening cutoff) to 73 s (2 k-points, 3,262 bands, 260 eV screening cutoff) on 16 vCPUs (AMD EPYC), summing to 2.2 min.", "G₀W₀@r²SCAN quasiparticle energies with their ground state, 3 runs (24 atoms, 2 k-points): from 22 s (853 bands, 100 eV screening cutoff) to 95 s (1,708 bands, 165 eV screening cutoff) on 4 vCPUs (AMD EPYC), summing to 2.8 min.", "r²SCAN single point with band energies, 2 runs (24 atoms, 30 k-points): 12 s (bands at 5 k-points) and 21 s (bands at 2 k-points) on 4 vCPUs (AMD EPYC).", "r²SCAN+SOC single point with band energies (24 atoms, 30 k-points, with a search for the band edges over many further k-points): 28 s on 16 vCPUs (AMD EPYC).", "Together these used 56 vCPU-minutes."]}}